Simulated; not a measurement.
{"formula": "Ag5AlF8", "space_group": "I-4", "property": "electric field gradients and quadrupole couplings", "method": {"name": "r²SCAN", "program": "dft", "known_error": "In our tests on 74 crystals, 83 quadrupole couplings of various elements lay typically 10% from the measured ones, and within 25% four times in five, though small ones can be far off."}, "notes": ["The gradients are for atoms at rest. Vzz is the tensor's principal value of largest size. A coupling is the size of eQVzz/h, for the isotope's tabulated quadrupole moment Q (Stone, IAEA, INDC(NDS)-0833, 2021). A site's number counts its element's sites in the structure's order.", "The remaining notes are on the crystal's structure and ground state.", "r²SCAN puts Cu's and Ag's filled d levels too high, so such a compound's gap is typically 1 to 2 eV too narrow, and can close."], "caution": "The crystal's structure or ground state is in some doubt; see the notes after the results.", "structure": {"cell": {"a": 9.097, "c": 5.408}, "sites": [["Ag", "2a", 0, 0, 0], ["Ag", "8g", 0.1664, 0.2461, 0.7502], ["Al", "2c", 0, 0.5, 0.25], ["F", "8g", 0.0309, 0.6491, 0.4342], ["F", "8g", 0.0638, 0.7582, 0.9661]], "relaxed_in": "r²SCAN", "starting_structure": "a calculated one from the Alexandria database"}, "values": {"sites": {"Ag1": {"Vzz_1e21_V_per_m2": 20.9, "asymmetry": 0.0}, "Ag2": {"Vzz_1e21_V_per_m2": 9.83, "asymmetry": 0.74}, "Al": {"Vzz_1e21_V_per_m2": -0.186, "asymmetry": 0.0, "Vzz_axis": "along c", "isotope": "27Al", "quadrupole_coupling_size_MHz": 0.659, "highest_NQR_line_MHz": 0.198}, "F1": {"Vzz_1e21_V_per_m2": 6.62, "asymmetry": 0.39}, "F2": {"Vzz_1e21_V_per_m2": -4.92, "asymmetry": 0.76}}}, "ground_state": {"method": "r²SCAN", "program": "dft", "energy_above_hull_meV_per_atom": 146, "magnetic_order": "none"}, "notes_on_the_results": {"notes": ["By Löwdin's projections, Al's p orbital along the axis of Vzz holds 0.35 electrons, and the two across it 0.36 each on average. These counts move charge from anions to cations, so they compare only between sites with like neighbours, and to about 0.03 electron. In our tests an imbalance of under 0.2 electron followed the gradient poorly.", "The remaining notes are on the crystal's structure and ground state.", "The crystal's relaxation moved far from the starting structure."]}, "run_times": {"this_property": ["r²SCAN single point with electric field gradients (14 atoms, 160 k-points): 19 s on 4 vCPUs (AMD EPYC).", "r²SCAN single point (14 atoms, 160 k-points): 25 s on 4 vCPUs (AMD EPYC).", "Together these used 2.9 vCPU-minutes."]}}